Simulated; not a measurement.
{"subject": "Diffusion of one W adatom on one layer of pseudomorphic W on Ru(0001)", "series": ["Adatoms on one layer of pseudomorphic W on Ru(0001), in which the adatom changes", "W adatoms on Ru(0001), with a pseudomorphic cap beneath them, in which the cap changes"], "substrate": "The cell has Ru₄₈W₁₆ and one adatom, in 10.79 × 10.79 Å at 60°, and is 21.9 Å high. It was cut from the hcp crystal (a = 2.697 Å in r²SCAN+rVV10, and r²SCAN+rVV10's c/a of 1.577), with close-packed rows along x, and its lowest 32 atoms are held. The added element's arrangement is a chosen model, begun on the sites that continue the metal's own stacking, and wasn't compared with others, such as mixed, clustered or misfitted ones. The clean slab was relaxed in each semilocal method, also from one random shake, which found nothing lower by over 0.02 eV. No other reconstruction was tried, whatever the real face does.", "method": {"r²SCAN+rVV10": "Plane-wave PAW in the DFT code, with a cutoff of 450 eV (the middle of a smooth one), 3 × 3 k-points centred on Γ, Gaussian smearing of 0.15 eV extrapolated to zero, and a dipole correction. Sites and saddles were run without spin, unless a test of each found a lower magnetic state. Each site and saddle is converged to 0.03 eV/Å on DFT's own forces, and each saddle's DFT curvature along its path is negative or nearly zero, unless a doubt says otherwise. Forces had an SCF tolerance of 1e-6 eV an atom, which is looser than the default. Each energy had the default, and the program's search for lower electronic states.", "PBEsol": "Converged in the same way at its own lattice constant (-0.2%), with a cutoff of 420 eV. Its points began at r²SCAN+rVV10's, and it had no search of its own for other sites or paths.", "RPBE": "Converged in the same way at its own lattice constant (+1.4%), with a cutoff of 420 eV. Its points began at r²SCAN+rVV10's, and it had no search of its own for other sites or paths.", "search": "The learned potential PET-MAD-S v1.6.0, corrected to this case's 10 r²SCAN+rVV10 points, proposed the structures. From 6 unlike places it found 1 site and traced 1 path between sites, and 1 exchange with one surface atom, of which DFT followed the lowest if it came within about 0.6 eV of the hops. Every energy here is DFT's, but which sites a saddle joins, and the stability of each point in other directions, rest on that corrected potential. An exchange that DFT didn't follow can still end far below the adatom's lowest site.", "left_out": "The energies have no zero-point or thermal part, and no spin–orbit coupling. The cell is neutral, and the surface has no defects but those named."}, "known_errors": ["No measurement on a strained, capped, alloyed or partly covered metal was compared. Against 87 measured barriers on flat faces, mostly of metals, r²SCAN+rVV10's median error is 26% (0.08 eV), more often too high than too low, which misses our mark of 20%. Between cases that share an adatom or a substrate and differ by over 0.1 eV, it has the right order in 169 of 186 pairs, with a mean error of 47% of the mean difference. The measurements have errors too, and those of different laboratories sometimes differ severalfold. On the 67 that all three have, the median errors are 25% in r²SCAN+rVV10, 26% in PBEsol and 19% in RPBE.", "Against 26 measured adsorption energies of metal atoms, nearly all on metals, r²SCAN+rVV10's median error is 26% (0.53 eV; always guessing the measured median gives 15%), and it binds too strongly in 21. That misses our mark of 10%.", "A harder search from other starts, begun on another potential, was made for 24 random cases of this sort. It changed none of 31 barriers by over 0.03 eV, and 2 more had a value in only one of the searches. Rearranged structures are only met by chance, and it met one over 0.1 eV below the usual search's lowest in 1 of those cases. In one its lowest site was 1.6 eV (20%) higher.", "In 15 random cases on flat metals, two more layers with a finer k-mesh and more vacuum changed barriers by a mean of 0.01 eV (2% of their mean size) and at most 0.03 eV, and adsorption energies by a mean of 0.04 eV (1% or less of their mean size) and at most 0.14 eV. In 1 case the larger cell gave no barrier. In one more the two cells' lowest sites were unlike structures, 2.8 eV apart.", "In 11 random cases on flat metals, a wider cell changed barriers by a mean of 0.01 eV (3% of their mean size) and at most 0.07 eV, and adsorption energies by a mean of 0.04 eV (1% of their mean size) and at most 0.11 eV. In one more the two cells' lowest sites were unlike structures, 1.1 eV apart."], "meanings": "An adsorption energy is from the clean slab and the free atom, and is negative where the atom binds. A barrier for hopping is the highest saddle on the lowest route that was found from the adatom's lowest site to a copy of it, less that site's energy. A structure counts as rearranged, and not as a site, if an atom of the slab has left its place, or if the adatom lies over 2 Å below where it would touch the slab from above (by covalent radii).", "energies_eV": {"barrier for hopping, in the easiest direction": {"r²SCAN+rVV10": 0.249, "PBEsol": 0.281, "RPBE": 0.252}, "adsorption energy": {"r²SCAN+rVV10": -6.934, "PBEsol": -7.682, "RPBE": -6.437}}, "agreement_between_methods": ["The barrier for hopping spans 0.032 eV among these 3 methods, or 12% of their mean size.", "The adsorption energy spans 1.245 eV among these 3 methods, or 18% of their mean size.", "They agree on the sign of each energy that more than one of them gives."], "rates_per_second": {"about": "At 25, 100, 250 and 400 °C, for crossing one copy of that saddle from the site that its barrier counts from, by transition-state theory with no tunnelling or recrossing. Every method takes r²SCAN+rVV10's prefactors, which treat the adatom alone, on a held slab, as a quantum harmonic oscillator. The prefactors haven't been checked against measurements, and an error of 0.1 eV in a barrier changes a rate 49-fold at 25 °C and 5.6-fold at 400 °C.", "hopping, in the easiest direction": {"prefactor": "2.5e12, 2.5e12, 2.5e12, 2.5e12 (from vibrations of 2.6, 2.7 and 6.1 THz at the site, and 2.9 and 6.0 THz across the saddle)", "r²SCAN+rVV10": "1.6e8, 1.1e9, 1.0e10, 3.4e10", "PBEsol": "4.5e7, 4.0e8, 4.9e9, 2.0e10", "RPBE": "1.4e8, 9.9e8, 9.4e9, 3.2e10", "fastest_over_slowest": "3.5, 2.7, 2, 1.7"}}, "routes_in_r²SCAN+rVV10": {"barrier for hopping, in the easiest direction": "Routes of this height span the whole plane. On the corrected potential one of them has 1 move, of 2.7 Å, and advances by (-2.7, 0.0) Å."}, "sites_and_saddles_in_r²SCAN+rVV10": {"lowest site": {"place": "an hcp hollow (above an atom of the second layer)", "nearest_neighbours_A": "3 W at 2.47", "height_over_the_clean_slab's_outermost_atom_A": 1.88, "most_displaced_atom_of_the_slab": "W, by 0.06 Å", "adatom's_Bader_charge_e": -0.07, "adatom's_Hirshfeld_moment_muB": 0.0, "change_in_the_work_function_eV": -0.74, "atoms_around_the_adatom_A": "W 0.00 0.00 0.00; W 1.39 -0.81 -1.87; W -0.01 1.61 -1.87; W -1.40 -0.81 -1.87; W 2.65 1.54 -1.83; W -0.01 -3.09 -1.83; W -2.68 1.54 -1.83; Ru -0.01 0.00 -4.08"}, "saddle of the hop": {"energy_over_the_lowest_site_eV": 0.249, "place": "0.2 Å from an fcc hollow (above no atom of the second layer)", "nearest_neighbours_A": "1 W at 2.44, 2 W at 2.50", "height_over_the_clean_slab's_outermost_atom_A": 1.85, "most_displaced_atom_of_the_slab": "W, by 0.18 Å", "adatom's_Bader_charge_e": -0.1, "adatom's_Hirshfeld_moment_muB": 0.0, "change_in_the_work_function_eV": -0.72, "adatom's_rough_share_of_the_motion_along_the_path": 0.64, "atoms_around_the_adatom_A": "W 0.00 0.00 0.00; W -0.01 -1.49 -1.93; W 1.36 1.01 -1.83; W -1.38 1.01 -1.83; W 2.66 -1.32 -1.78; W -2.68 -1.32 -1.78; W -0.01 3.34 -1.83"}}, "clean_surface": {"work_function_eV": {"r²SCAN+rVV10": 5.53, "PBEsol": 5.45, "RPBE": 5.14}, "top_layer's_d_band_centre_from_the_Fermi_level_eV": {"r²SCAN+rVV10": {"W": 0.2}}}, "free_atom": {"moment_muB": {"r²SCAN+rVV10": 6.0, "PBEsol": 6.0, "RPBE": 6.0}, "note": "Each is that method's lowest state, while the real atom has 4 unpaired electrons (by ASE's table)."}, "run_times": ["r²SCAN+rVV10 relaxation of a bulk metal in the DFT code (2 atoms): 12 s on 8 vCPUs (AMD EPYC).", "r²SCAN+rVV10 relaxation of a clean slab (64 atoms): 346 s on 16 vCPUs (AMD EPYC).", "search for sites and paths on the learned potential PET-MAD-S v1.6.0 (65 atoms): 431 s on 8 vCPUs (AMD EPYC).", "r²SCAN+rVV10 single points that steer the search in the DFT code, 2 runs (65 atoms): 86 to 189 s each on 16 vCPUs (AMD EPYC).", "search for sites and paths on the learned potential PET-MAD-S v1.6.0, corrected to the DFT points so far, 2 runs (65 atoms): 138 to 255 s each on 8 vCPUs (AMD EPYC, Intel Xeon).", "r²SCAN+rVV10 points that settle a minimum, and its search for lower states, in the DFT code (65 atoms): 554 s on 16 vCPUs (Intel Xeon).", "r²SCAN+rVV10 points that settle a saddle, and its search for lower states, in the DFT code (65 atoms): 597 s on 16 vCPUs (AMD EPYC).", "r²SCAN+rVV10 single point of a clean slab, with the search for lower states, in the DFT code (64 atoms): 337 s on 16 vCPUs (AMD EPYC).", "r²SCAN+rVV10 states of a free atom in the DFT code (1 atoms): 31 s on 8 vCPUs (AMD EPYC).", "r²SCAN+rVV10 single points for the adatom's vibrations in the DFT code, 2 runs (65 atoms): 248 to 315 s each on 16 vCPUs (Intel Xeon, Intel Xeon 6975P-C).", "PBEsol relaxation of a bulk metal in the DFT code (2 atoms): 8 s on 8 vCPUs (AMD EPYC).", "PBEsol relaxation of a clean slab, 2 runs (64 atoms): 23 to 179 s each on 16 vCPUs (AMD EPYC).", "PBEsol single point of a clean slab, with the search for lower states, in the DFT code (64 atoms): 173 s on 16 vCPUs (AMD EPYC).", "PBEsol states of a free atom in the DFT code (1 atoms): 13 s on 8 vCPUs (AMD EPYC).", "PBEsol points that settle a minimum, and its search for lower states, in the DFT code (65 atoms): 327 s on 16 vCPUs (Intel Xeon).", "PBEsol points that settle a saddle, and its search for lower states, in the DFT code (65 atoms): 351 s on 16 vCPUs (Intel Xeon 6975P-C).", "RPBE relaxation of a bulk metal in the DFT code (2 atoms): 8 s on 8 vCPUs (AMD EPYC).", "RPBE relaxation of a clean slab, 2 runs (64 atoms): 21 to 195 s each on 16 vCPUs (AMD EPYC).", "RPBE single point of a clean slab, with the search for lower states, in the DFT code (64 atoms): 189 s on 16 vCPUs (AMD EPYC).", "RPBE states of a free atom in the DFT code (1 atoms): 13 s on 8 vCPUs (AMD EPYC).", "RPBE points that settle a minimum, and its search for lower states, in the DFT code (65 atoms): 446 s on 16 vCPUs (Intel Xeon 6975P-C).", "RPBE points that settle a saddle, and its search for lower states, in the DFT code (65 atoms): 600 s on 16 vCPUs (Intel Xeon)."]}